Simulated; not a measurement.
{"material": "amorphous In₈₈Si₆Sn₆ oxide", "nominal_atomic_percent": {"In": 34.38, "O": 60.94, "Si": 2.34, "Sn": 2.34}, "how_its_cells_were_made": "The learned potential PET-MAD-S 1.6 cooled 6 melts of about 99 atoms (starting temperature 2900 to 3600 K) at 74 to 190 K/ps, with its pressure corrected to DFT's, to 45% of their starting temperature, and then to 300 K in a few ps. VASP, in r²SCAN+rVV10 without spin, then relaxed each glass's atoms and volume at 0 K. Springs kept the hot anions from pairing. So fast a quench leaves more disorder than a real glass has, and the composition may really crystallise or unmix.", "cell": "Number 3 of 6. One cell's values scatter about the glass's.", "atoms_in_the_cell": {"In": 34, "O": 59, "Si": 2, "Sn": 2}, "structure": {"method": "A learned potential's quench, last relaxed in r²SCAN+rVV10 by our DFT code.", "cubic_cell_side_angstrom": 10.993, "positions_angstrom": {"In": [[3.61, 6.1, 3.62], [0.58, 6.59, 2.54], [1.85, 7.89, 6.02], [10.56, 9.23, 0.04], [2.92, 10.83, 7.07], [9.48, 1.23, 9.9], [3.82, 3.91, 9.97], [7.13, 0.32, 1.44], [5.5, 6.59, 1.05], [7.56, 9.0, 9.62], [4.77, 0.13, 9.63], [8.77, 6.29, 0.35], [3.14, 8.92, 1.26], [5.82, 3.41, 3.1], [7.27, 3.36, 0.08], [3.04, 5.21, 7.28], [6.37, 5.7, 8.92], [4.9, 9.32, 4.0], [10.14, 6.93, 8.08], [10.37, 1.36, 2.02], [6.42, 1.02, 6.61], [9.15, 1.72, 5.42], [0.77, 2.22, 7.4], [9.08, 4.17, 3.11], [1.83, 1.22, 10.43], [5.1, 8.6, 7.25], [10.79, 10.02, 7.66], [8.78, 3.89, 8.06], [1.44, 10.86, 4.15], [0.6, 4.52, 10.36], [3.96, 0.93, 2.13], [2.62, 7.72, 9.39], [3.35, 2.85, 5.29], [6.26, 4.31, 6.05]], "O": [[6.54, 10.6, 10.53], [10.79, 5.95, 0.66], [10.5, 8.33, 2.1], [2.5, 3.26, 7.23], [2.23, 5.38, 2.16], [4.48, 7.84, 2.61], [0.13, 2.57, 9.47], [4.96, 4.47, 7.99], [9.38, 7.77, 9.89], [2.38, 5.41, 9.41], [5.54, 4.77, 10.72], [7.74, 0.11, 5.23], [5.67, 10.85, 2.84], [1.96, 7.4, 3.99], [2.12, 1.19, 5.62], [8.62, 1.71, 0.79], [9.41, 8.49, 6.92], [7.63, 5.45, 7.18], [5.93, 2.17, 1.39], [10.49, 3.57, 6.06], [10.81, 3.48, 1.88], [1.57, 3.89, 4.44], [6.21, 7.69, 8.72], [3.68, 2.78, 3.06], [1.41, 0.35, 8.46], [2.11, 3.26, 0.33], [6.18, 8.29, 5.37], [8.11, 4.97, 9.85], [4.71, 0.79, 7.58], [3.71, 9.53, 8.67], [10.47, 5.45, 4.09], [4.04, 7.59, 10.92], [9.07, 2.13, 3.49], [8.73, 8.65, 4.06], [5.1, 5.23, 2.51], [1.49, 1.4, 2.58], [9.47, 10.23, 9.39], [10.5, 5.01, 8.55], [7.3, 4.29, 4.24], [7.88, 2.38, 9.26], [0.11, 0.34, 0.28], [8.77, 10.02, 1.63], [3.71, 1.91, 9.78], [7.18, 7.61, 0.44], [1.49, 8.52, 0.05], [3.4, 7.22, 7.35], [0.88, 8.13, 8.12], [7.72, 2.68, 6.62], [5.4, 2.44, 5.19], [6.92, 9.94, 7.53], [7.92, 4.75, 1.54], [3.04, 10.15, 3.05], [3.74, 9.4, 5.75], [4.14, 4.98, 5.35], [10.13, 0.95, 7.05], [1.04, 5.82, 6.25], [10.47, 10.64, 3.47], [1.03, 9.77, 5.93], [3.43, 10.88, 0.4]], "Si": [[9.55, 9.39, 2.92], [0.39, 4.7, 5.25]], "Sn": [[7.9, 9.19, 5.81], [1.78, 3.43, 2.37]]}}, "density": {"method": "The volume that VASP's r²SCAN+rVV10 gave after the learned potential's quench.", "known_error": "It was 4% from the measured density (root mean square) in 45 oxide glasses and dense films.", "g_per_cm3": 6.43}, "thermal_conductivity": {"method": "Calculated by the harmonic theory of Allen and Feldman, in r²SCAN+rVV10 without spin, by our plane-wave PAW DFT code. That relaxed the cell's atoms again at its volume, to 0.003 eV/Å, and found its force constants by perturbation theory, at 500 eV and Γ. They were interpolated to 4×4×4 wavevectors, with the long-ranged forces of the Born charges. A mode's diffusivity sums its couplings to the others by the heat flux, and we gave that sum's delta function a Gaussian's standard deviation of 1.1 meV, which is four spacings of the lower half of the modes. The modes have Bose–Einstein statistics, and the structure is frozen at every temperature. Anharmonicity, the long free paths of sound waves, any electrons' heat and a film's interfaces are left out.", "known_error": "It usually reads low, and it failed its check on films. For about 55 bulk oxide glasses at room temperature, it gave a median 0.8 of the measured value, and 0.65 to 1.1 for eight in ten. About a quarter of those were measured as diffusivities, which we multiplied by our own heat capacities. For 19 oxide and nitride films the median was 0.8 too, but that range was 0.5 to 1.6, and it predicted the changes between one laboratory's films no better than assuming none. In–Zn and In–Ga–Zn oxides read 0.45 to 0.75, and no oxide of Hf or Zr could be checked. Other temperatures are nearly unchecked, and the cold values can be much lower still, as Si₃N₄'s was at 100 K.", "at_300_k_w_per_m_k": 0.73, "along_x_y_and_z_at_300_k_w_per_m_k": [0.753, 0.703, 0.733], "by_temperature_w_per_m_k": {"100 K": 0.428, "150 K": 0.552, "200 K": 0.635, "250 K": 0.692, "300 K": 0.73, "400 K": 0.775, "500 K": 0.8, "600 K": 0.814}}, "dielectric_response": {"method": "Perturbation theory in r²SCAN+rVV10 by our DFT code, on a shifted 2×2×2 mesh, with the ions' part from the harmonic modes at Γ. One soft mode can dominate that part in a cell.", "known_error": "These weren't themselves checked against measurements. In 356 oxide cells both constants were a median 2% above those of a method in VASP, whose static constant erred by about 25% against measured oxides. That one was 1.6 to 1.8 times too high for five of nine films with much La or Zr, and only 0.4 to 0.6 of the four highest measured constants, those of Nb₂O₅, SrTa₂O₆, LaLuO₃ and a bismuth borate.", "electronic_dielectric_constant": 4.25, "static_dielectric_constant": 12.9, "mean_born_charges_e": {"In": 3.2, "O": -2.09, "Si": 3.33, "Sn": 3.86}}, "notes_on_the_results": {"remarks": ["1 of the 6 melts showed Bragg peaks at first, and ended amorphous only when cooled again, faster."]}, "run_times": ["r²SCAN+rVV10 relaxation, perturbation theory with a field and Allen–Feldman sums in our DFT code (97 atoms): 660 s on 16 vCPUs (AMD EPYC)."]}